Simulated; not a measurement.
{"material": "ZrO2 with Yb on 12.5% of the cation sites and compensating vacancies on 3.12% of the O sites, stress-free", "wanted": "its permittivity, stiffness and piezoelectric constants", "series": ["ZrO2 with 4 X on cation sites and 2 anion vacancies, in a cell of 32 formula units, stress-free: the element X changes", "Fluorite oxides with 4 Yb on cation sites and 2 anion vacancies, in a cell of 32 formula units, stress-free: the host changes", "ZrO2 with 2n Yb on cation sites and n anion vacancies, in a cell of 32 formula units, stress-free: the number n changes"], "method": "Plane-wave PAW DFT in our DFT code, at 0 K, in a neutral periodic cell of 32 formula units, Zr28Yb4O62, with a smooth cutoff centred at 570 eV (510 in HSE06). Structures were searched with the learned potential PET-MAD, and relaxed on the forces of r²SCAN+rVV10. The cations are in one fixed quasi-random arrangement. Vacancies and guest anions are on the lowest sites that a search of each stress-free phase found. The search for the tetragonal phase leans against forms in which Hf and Zr lose their eighth bond, so such a form can lie lower. The cell's edges are relaxed and its angles held, but for the monoclinic one. The 4f shell of Yb is held in the core. Values in r²SCAN, PBEsol, LDA and HSE06 are each relaxed again in that functional, on its own lattice. Gaps are between the last filled and the first empty level on four k-points that include Γ, after a search for lower electronic states. Optical permittivities and Born charges are by perturbation theory, on k-points that our DFT code refines. The ions' harmonic response, the stiffness and the Berry phases are by finite differences on the k-point (¼, ¼, ¼), and in HSE06 on those four points.", "definitions": "Permittivities are relative and at fixed strain, stiffnesses are at fixed field, and piezoelectric constants are the proper ones. All are those of one domain, with no part from moving walls, hopping defects or a change of phase. Axes 1, 2 and 3 are x, y and z, which lie along or near each cell's a, b and c. In the polar phase a is the long axis, and c points along the polarisation as counted from the fluorite structure. The tetragonal phase has a cell like the fluorite's, and its fourfold axis is that of its largest shift, which is usually a. d33f is along c, with the plane across it clamped. A mean is a third of the trace. The effective polar frequency is that at which one vibration with all the Born charges' strength would give the ions' part of the permittivity. The shifts are means along axis 3, for a field or a strain along it, and linearity is tested only there. Coordinations are Hoppe's effective ones.", "known_errors": ["Mean errors of r²SCAN+rVV10 against measurements at room temperature, with marks that were set beforehand: monoclinic and polar fluorites' static permittivity, 17% on 4 values (mark 25%); bulk yttria-stabilised zirconia's static permittivity, 21% on 4 values (mark 20%) and 44% on 1 change with doping, which misses; doped tetragonal and cubic films' static permittivity, 41% on 6 values (mark 25%), which misses; yttria-stabilised zirconia's optical permittivity, 9% on 1 value (mark 10%).", "For HfO2 and its alloys alone, the sizes were off by these amounts: static permittivity −31 to +145% (8 values).", "For ZrO2 and its alloys alone, the sizes were off by these amounts: static permittivity −11 to +27% (6 values); optical permittivity +9% (1 value).", "Laboratories differ by up to about half on these permittivities. Stiffnesses, piezoelectric constants, strained films and uncompensated vacancies weren't checked against measurements.", "Against denser k-meshes, in one or two doped cells, the semilocal permittivities, stiffnesses and e33 moved by 0.2% at most, and the shears' e by under 2%, but the one k-point splits tetragonal HfO2's two equal principal values by up to 6%.", "In 16 polar cells VASP, along our DFT code's patterns of shifts, differed on average by 2.9% in the ions' part of ε33, 3.7% in e33 and 0.6% in C33.", "In 3 doped hafnias, the standard deviation between two or three quasi-random arrangements was 0 to 2% in the monoclinic phase's mean static permittivity, 1 to 5% in the polar one's, 18 to 39% in the tetragonal one's and 7 to 43% in e33.", "In 5 doped zirconias, the standard deviation between two or three quasi-random arrangements was 0 to 1% in the monoclinic phase's mean static permittivity, 1 to 10% in the polar one's, 2 to 7% in the tetragonal one's and 3 to 32% in e33."], "doubts": ["Some of these results are doubtful; see the notes after them."], "phases": {"polar orthorhombic (Pca2₁)": {"mean_static_permittivity": {"r²SCAN+rVV10": 30.7, "r²SCAN": 30.1, "PBEsol": 30.8, "LDA": 34.2, "HSE06": 28.6}, "static_permittivity_11_22_33": {"r²SCAN+rVV10": [23.2, 26.8, 42.0], "r²SCAN": [22.8, 27.7, 39.8], "PBEsol": [23.4, 28.6, 40.2], "LDA": [22.3, 27.8, 52.4], "HSE06": [22.1, 26.8, 36.9]}, "mean_optical_permittivity": {"r²SCAN+rVV10": 4.88, "r²SCAN": 4.86, "PBEsol": 5.32, "LDA": 5.31, "HSE06": 4.53}, "e33_C_per_m2": {"r²SCAN+rVV10": -0.49, "r²SCAN": -0.3, "PBEsol": -0.41, "LDA": 0.61, "HSE06": -0.22}, "e31_C_per_m2": {"r²SCAN+rVV10": 0.1, "r²SCAN": -0.06, "PBEsol": 0.47, "LDA": 2.92, "HSE06": -0.22}, "e32_C_per_m2": {"r²SCAN+rVV10": -1.45, "r²SCAN": -1.31, "PBEsol": -1.15, "LDA": -1.28, "HSE06": -1.13}, "e15_C_per_m2": {"r²SCAN+rVV10": -0.16, "r²SCAN": -0.04, "PBEsol": 0.03, "LDA": 0.11, "HSE06": -0.06}, "e24_C_per_m2": {"r²SCAN+rVV10": 1.08, "r²SCAN": 1.0, "PBEsol": 1.05, "LDA": 1.21, "HSE06": 0.93}, "d33_pm_per_V": {"r²SCAN+rVV10": -0.9, "r²SCAN": 0.3, "PBEsol": -0.6, "LDA": 2.7, "HSE06": 0.4}, "d31_pm_per_V": {"r²SCAN+rVV10": -4.1, "r²SCAN": 1.2, "PBEsol": 3.5, "LDA": 15.9, "HSE06": 0.2}, "d32_pm_per_V": {"r²SCAN+rVV10": -4.7, "r²SCAN": -4.3, "PBEsol": -4.4, "LDA": -10.5, "HSE06": -3.3}, "d15_pm_per_V": {"r²SCAN+rVV10": -18.2, "r²SCAN": -1.6, "PBEsol": -0.1, "LDA": 1.4, "HSE06": -2.0}, "d24_pm_per_V": {"r²SCAN+rVV10": 56.0, "r²SCAN": 20.6, "PBEsol": 22.6, "LDA": 26.5, "HSE06": 17.9}, "d33f_pm_per_V": {"r²SCAN+rVV10": -2.79, "r²SCAN": -0.81, "PBEsol": -1.17, "LDA": 2.62, "HSE06": -0.62}, "C11_C22_C33_GPa": {"r²SCAN+rVV10": [326, 387, 376], "r²SCAN": [325, 382, 375], "PBEsol": [323, 372, 362], "LDA": [317, 404, 377], "HSE06": [325, 394, 385]}, "C23_C13_C12_GPa": {"r²SCAN+rVV10": [133, 101, 139], "r²SCAN": [131, 99, 134], "PBEsol": [131, 105, 139], "LDA": [144, 99, 155], "HSE06": [132, 96, 130]}, "C44_C55_C66_GPa": {"r²SCAN+rVV10": [32, 57, 89], "r²SCAN": [52, 58, 91], "PBEsol": [49, 59, 90], "LDA": [50, 57, 92], "HSE06": [55, 58, 91]}, "Hill_bulk_and_shear_moduli_GPa": {"r²SCAN+rVV10": [196, 65], "r²SCAN": [199, 82], "PBEsol": [199, 79], "LDA": [207, 79], "HSE06": [200, 84]}, "gap_eV": {"r²SCAN+rVV10": 4.09, "r²SCAN": 4.1, "PBEsol": 3.6, "LDA": 3.63, "HSE06": 5.25}, "lattice_constants_A": {"r²SCAN+rVV10": [5.255, 5.102, 5.126], "r²SCAN": [5.272, 5.112, 5.139], "PBEsol": [5.244, 5.089, 5.115], "LDA": [5.193, 5.056, 5.074], "HSE06": [5.257, 5.099, 5.127]}, "what_explains_them_in_r²SCAN+rVV10": {"volume_per_cation_site_A3": 34.36, "density_g_per_cm3": 6.402, "by_element": {"Yb": {"coordination": 6.7, "bond_A": 2.25, "bader_charge_e": 2.22, "mean_born_charge_e": 3.89, "shift_against_O_pm_per_MV_per_cm": 2.3, "shift_against_O_pm_per_percent_of_strain": -0.49}, "Zr": {"coordination": 6.5, "bond_A": 2.139, "bader_charge_e": 2.68, "mean_born_charge_e": 5.32, "shift_against_O_pm_per_MV_per_cm": 2.21, "shift_against_O_pm_per_percent_of_strain": -0.53}, "O": {"coordination": 3.4, "bond_A": 2.149, "bader_charge_e": -1.35, "mean_born_charge_e": -2.65}}, "largest_shear_stress_that_the_held_shape_leaves_GPa": 0.8, "anions'_mean_polar_shift_A": 0.221, "vacancies'_and_guest_anions'_sites": [{"what": "anion vacancy", "bonded_sites": ["Zr", "Zr", "Zr"], "nearest_dopant_A": 3.5, "nearest_vacancy_A": 3.0}, {"what": "anion vacancy", "bonded_sites": ["Yb", "Zr", "Zr"], "nearest_dopant_A": 2.0, "nearest_vacancy_A": 3.0}], "effective_polar_frequency_per_cm": 259, "ions'_part_of_the_permittivity_33": {"linear": 37.1, "between fields of ±1 MV/cm": 47.3}, "with_the_ions_clamped": {"e33_C_per_m2": 0.51, "C33_GPa": 421}, "ions'_part_of_e33_C_per_m2": {"linear": -1.01, "between strains of ±0.5%": -1.04}}}, "tetragonal (P4₂/nmc)": {"mean_static_permittivity": {"r²SCAN+rVV10": 33.2, "r²SCAN": 35.0, "PBEsol": 35.8, "LDA": 32.6, "HSE06": 33.8}, "static_permittivity's_principal_values": {"r²SCAN+rVV10": [24.1, 37.2, 38.3], "r²SCAN": [24.2, 40.1, 40.7], "PBEsol": [26.7, 39.2, 41.5], "LDA": [26.7, 34.1, 36.8], "HSE06": [24.9, 37.2, 39.3]}, "mean_optical_permittivity": {"r²SCAN+rVV10": 4.96, "r²SCAN": 4.93, "PBEsol": 5.41, "LDA": 5.42, "HSE06": 4.6}, "Hill_bulk_and_shear_moduli_GPa": {"r²SCAN+rVV10": [190, 76]}, "gap_eV": {"r²SCAN+rVV10": 4.43, "r²SCAN": 4.45, "PBEsol": 3.89, "LDA": 3.84, "HSE06": 5.61}, "lattice_constants_A": {"r²SCAN+rVV10": [5.109, 5.115, 5.154], "r²SCAN": [5.123, 5.127, 5.175], "PBEsol": [5.097, 5.104, 5.134], "LDA": [5.054, 5.062, 5.078], "HSE06": [5.109, 5.114, 5.153]}, "share_of_Hf_and_Zr_with_eight_bonds_of_those_that_vacancies_allow": {"r²SCAN+rVV10": 0.9, "r²SCAN": 0.9, "PBEsol": 0.9, "LDA": 0.95, "HSE06": 0.86}, "what_explains_them_in_r²SCAN+rVV10": {"volume_per_cation_site_A3": 33.67, "density_g_per_cm3": 6.532, "by_element": {"Yb": {"coordination": 7.7, "bond_A": 2.301, "bader_charge_e": 2.24, "mean_born_charge_e": 3.95, "shift_against_O_pm_per_MV_per_cm": 0.56}, "Zr": {"coordination": 6.8, "bond_A": 2.157, "bader_charge_e": 2.69, "mean_born_charge_e": 5.39, "shift_against_O_pm_per_MV_per_cm": 0.76}, "O": {"coordination": 3.5, "bond_A": 2.172, "bader_charge_e": -1.36, "mean_born_charge_e": -2.69}}, "largest_shear_stress_that_the_held_shape_leaves_GPa": 0.5, "anions'_mean_tetragonal_shift_along_a_b_c_A": [0.04, 0.06, 0.17], "vacancies'_and_guest_anions'_sites": [{"what": "anion vacancy", "bonded_sites": ["Zr", "Zr", "Zr", "Zr"], "nearest_dopant_A": 4.2, "nearest_vacancy_A": 5.7}, {"what": "anion vacancy", "bonded_sites": ["Zr", "Zr", "Zr", "Zr"], "nearest_dopant_A": 4.0, "nearest_vacancy_A": 5.7}], "effective_polar_frequency_per_cm": 250, "ions'_part_of_the_permittivity_33": {"linear": 19.4, "between fields of ±1 MV/cm": 19.5}}}, "monoclinic (P2₁/c)": {"mean_static_permittivity": {"r²SCAN+rVV10": 18.7, "r²SCAN": 19.2, "PBEsol": 19.6, "LDA": 18.4, "HSE06": 18.5}, "static_permittivity's_principal_values": {"r²SCAN+rVV10": [15.9, 19.9, 20.4], "r²SCAN": [16.3, 20.3, 20.9], "PBEsol": [16.6, 20.7, 21.5], "LDA": [15.7, 19.4, 20.2], "HSE06": [16.0, 19.5, 20.1]}, "mean_optical_permittivity": {"r²SCAN+rVV10": 4.72, "r²SCAN": 4.68, "PBEsol": 5.11, "LDA": 5.11, "HSE06": 4.36}, "Hill_bulk_and_shear_moduli_GPa": {"r²SCAN+rVV10": [165, 87]}, "gap_eV": {"r²SCAN+rVV10": 3.84, "r²SCAN": 3.86, "PBEsol": 3.41, "LDA": 3.38, "HSE06": 4.96}, "lattice_constants_A": {"r²SCAN+rVV10": [5.301, 5.169, 5.244], "r²SCAN": [5.336, 5.192, 5.245], "PBEsol": [5.306, 5.168, 5.227], "LDA": [5.25, 5.125, 5.193], "HSE06": [5.335, 5.191, 5.221]}, "what_explains_them_in_r²SCAN+rVV10": {"angles_deg": [90.0, 90.0, 99.0], "volume_per_cation_site_A3": 35.48, "density_g_per_cm3": 6.199, "by_element": {"Yb": {"coordination": 6.5, "bond_A": 2.233, "bader_charge_e": 2.2, "mean_born_charge_e": 3.82, "shift_against_O_pm_per_MV_per_cm": 0.52}, "Zr": {"coordination": 6.5, "bond_A": 2.136, "bader_charge_e": 2.67, "mean_born_charge_e": 5.22, "shift_against_O_pm_per_MV_per_cm": 0.57}, "O": {"coordination": 3.4, "bond_A": 2.146, "bader_charge_e": -1.35, "mean_born_charge_e": -2.6}}, "largest_shear_stress_that_the_held_shape_leaves_GPa": 0.8, "vacancies'_and_guest_anions'_sites": [{"what": "anion vacancy", "bonded_sites": ["Zr", "Zr", "Zr"], "nearest_dopant_A": 4.3, "nearest_vacancy_A": 4.0}, {"what": "anion vacancy", "bonded_sites": ["Yb", "Zr", "Zr"], "nearest_dopant_A": 2.0, "nearest_vacancy_A": 4.0}], "effective_polar_frequency_per_cm": 344, "ions'_part_of_the_permittivity_33": {"linear": 15.0, "between fields of ±1 MV/cm": 15.0}}}}, "changes": {"from": "ZrO2, stress-free", "the polar phase's mean static permittivity": {"r²SCAN+rVV10": 5.7, "r²SCAN": 4.3, "PBEsol": 4.4, "LDA": 9.7, "HSE06": 3.8, "methods_agree_on_the_sign": "yes"}, "the polar phase's e33, in C/m²": {"r²SCAN+rVV10": 1.17, "r²SCAN": 1.18, "PBEsol": 1.15, "LDA": 2.39, "HSE06": 1.19, "methods_agree_on_the_sign": "yes"}, "the polar phase's d33 with its plane clamped, in pm/V": {"r²SCAN+rVV10": 1.64, "r²SCAN": 3.09, "PBEsol": 3.12, "LDA": 7.38, "HSE06": 2.94, "methods_agree_on_the_sign": "yes"}, "the tetragonal phase's mean static permittivity": {"r²SCAN+rVV10": -15.5, "r²SCAN": -21.8, "PBEsol": -15.7, "LDA": -7.6, "HSE06": -18.5, "methods_agree_on_the_sign": "yes"}, "the monoclinic phase's mean static permittivity": {"r²SCAN+rVV10": -1.1, "r²SCAN": -0.9, "PBEsol": -1.0, "LDA": -1.1, "HSE06": -0.7, "methods_agree_on_the_sign": "yes"}}, "r²SCAN+rVV10_structure_of_the_polar_phase": {"cell_A": [[10.51, 0.0, 0.0], [0.0, 10.204, 0.0], [0.0, 0.0, 10.252]], "fractional_positions": {"Yb": "0.9890 0.9952 0.9953; 0.7598 0.4872 0.7445; 0.4908 0.4892 0.4988; 0.5135 0.2652 0.2455", "Zr": "0.9809 0.9934 0.5039; 0.0136 0.7570 0.7505; 0.0131 0.7547 0.2486; 0.9831 0.4923 0.9979; 0.9865 0.4943 0.5020; 0.0148 0.2607 0.7534; 0.0189 0.2606 0.2548; 0.7655 0.9930 0.7549; 0.7689 0.9802 0.2428; 0.7357 0.7550 0.9951; 0.7338 0.7552 0.4988; 0.7675 0.4923 0.2493; 0.7373 0.2567 0.9996; 0.7474 0.2587 0.4909; 0.4886 0.9925 0.0047; 0.4924 0.9827 0.4990; 0.5158 0.7576 0.7527; 0.5138 0.7555 0.2434; 0.4846 0.4952 0.0015; 0.5029 0.2640 0.7646; 0.2647 0.9902 0.7524; 0.2428 0.9932 0.2373; 0.2354 0.7545 0.9954; 0.2344 0.7603 0.5000; 0.2649 0.4950 0.7501; 0.2657 0.4945 0.2533; 0.2362 0.2608 0.0090; 0.2380 0.2634 0.5084", "O": "0.8651 0.8551 0.8731; 0.8822 0.8568 0.6240; 0.8638 0.8592 0.3749; 0.8790 0.8558 0.1300; 0.9342 0.5924 0.8220; 0.8179 0.5885 0.5582; 0.9365 0.5899 0.3192; 0.8171 0.5905 0.0699; 0.8681 0.3514 0.8770; 0.8901 0.3532 0.6198; 0.8725 0.3602 0.3737; 0.8892 0.3561 0.1264; 0.9250 0.0971 0.8169; 0.8109 0.0919 0.5778; 0.9061 0.1085 0.3390; 0.8250 0.1008 0.0872; 0.6141 0.8963 0.8743; 0.6296 0.9059 0.6223; 0.6134 0.8836 0.3686; 0.6352 0.8900 0.1213; 0.6771 0.6629 0.8274; 0.5759 0.6630 0.5828; 0.6828 0.6572 0.3205; 0.5673 0.6593 0.0736; 0.6076 0.3902 0.8765; 0.6294 0.3474 0.6214; 0.6346 0.3911 0.3684; 0.6374 0.3935 0.1192; 0.6713 0.1544 0.8243; 0.5973 0.1350 0.4060; 0.5857 0.1448 0.0861; 0.3657 0.8604 0.8747; 0.3819 0.8568 0.6244; 0.3632 0.8937 0.3725; 0.3821 0.8618 0.1238; 0.4293 0.5948 0.8270; 0.3141 0.5987 0.5766; 0.4279 0.5996 0.3209; 0.3172 0.5966 0.0753; 0.3627 0.3600 0.8794; 0.3801 0.3588 0.6340; 0.3624 0.3551 0.3761; 0.3807 0.3693 0.1228; 0.4233 0.0980 0.8404; 0.3571 0.1095 0.5802; 0.3422 0.1114 0.1091; 0.1208 0.8894 0.8655; 0.1367 0.8989 0.6186; 0.1038 0.8968 0.3695; 0.1351 0.8832 0.1201; 0.1802 0.6568 0.8227; 0.0672 0.6642 0.5702; 0.1846 0.6652 0.3225; 0.0664 0.6570 0.0711; 0.1174 0.3906 0.8791; 0.1332 0.3966 0.6276; 0.1186 0.3936 0.3777; 0.1342 0.3931 0.1283; 0.1773 0.1514 0.8399; 0.0775 0.1537 0.5823; 0.1868 0.1524 0.3425; 0.0928 0.1458 0.1044"}}, "notes_on_the_results": {"doubts": ["In LDA and HSE06 the polar cell lies 26 to 29% of the way from the pure phase to the tetragonal phase, so its piezoelectric constants can be far from an undistorted one's.", "The polar phase's softest strain has a modulus of 16 GPa in r²SCAN+rVV10, 44 GPa in r²SCAN, 43 GPa in PBEsol, 41 GPa in LDA and 47 GPa in HSE06, so the constants d that involve it are uncertain.", "The polar phase's ions don't respond linearly to fields of ±1 MV/cm in r²SCAN+rVV10, so its linear values may hold only for much smaller ones.", "The methods disagree widely on the polar phase's e33, in C/m²: from -0.49 to 0.61.", "The polar phase's atoms moved further after its cell was relaxed, which leaves a stress of 0.3 GPa in LDA."]}, "run_times": ["one phase's search with PET-MAD, and its r²SCAN+rVV10 relaxations in our DFT code, 6 runs (94 atoms): 674 to 3,889 s each on 8 vCPUs (AMD EPYC).", "r²SCAN+rVV10 relaxations and responses to fields and strains, for 3 phases, in our DFT code (94 atoms): 3,165 s on 16 vCPUs (AMD EPYC).", "the phases relaxed again in r²SCAN, in our DFT code, with steps from PET-MAD (94 atoms): 237 s on 8 vCPUs (AMD EPYC).", "r²SCAN relaxations and responses to fields and strains, for 3 phases, in our DFT code (94 atoms): 1,876 s on 16 vCPUs (AMD EPYC).", "the phases relaxed again in PBEsol, in our DFT code, with steps from PET-MAD (94 atoms): 188 s on 8 vCPUs (AMD EPYC).", "PBEsol relaxations and responses to fields and strains, for 3 phases, in our DFT code (94 atoms): 1,138 s on 16 vCPUs (AMD EPYC).", "the phases relaxed again in LDA, in our DFT code, with steps from PET-MAD (94 atoms): 195 s on 8 vCPUs (AMD EPYC).", "LDA relaxations and responses to fields and strains, for 3 phases, in our DFT code (94 atoms): 1,091 s on 16 vCPUs (AMD EPYC).", "HSE06 relaxations and responses to fields and strains, for 3 phases, in our DFT code (94 atoms): 375 s on one H200."]}